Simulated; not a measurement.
{"formula": "C14H12Cl4Sn", "space_group": "C2/c", "property": "electric field gradients and quadrupole couplings", "method": {"name": "r²SCAN+rVV10", "program": "dft", "known_error": "In our tests on 74 crystals, 83 quadrupole couplings of various elements lay typically 10% from the measured ones, and within 25% four times in five, though small ones can be far off."}, "notes": ["The gradients are for atoms at rest. Vzz is the tensor's principal value of largest size. A coupling is the size of eQVzz/h, for the isotope's tabulated quadrupole moment Q (Stone, IAEA, INDC(NDS)-0833, 2021). A site's number counts its element's sites in the structure's order.", "Spin–orbit coupling is left out, which can move the gradients at and beside Sn. In our tests it moved some heavy elements' by next to nothing, and Bi's in Bi₂Se₃ by over half.", "Our tests had no ²H. Where water or a CH₃, NH₃ or NH₄ group turns, a measured coupling is an average, and can be far smaller.", "The remaining notes are on the crystal's structure and ground state.", "In a crystal of molecules, the gap in r²SCAN+rVV10 was typically 35 to 45% narrower than by G₀W₀ in our tests."], "caution": "Some of these results are doubtful; see the notes after them.", "structure": {"cell": {"a": 26.103, "b": 4.684, "c": 13.264, "beta": 112.88}, "sites": [["Sn", "4e", 0, 0.0186, 0.25], ["C", "8f", 0.0712, 0.144, 0.7217], ["C", "8f", 0.1122, 0.2291, 0.141], ["C", "8f", 0.1132, 0.0787, 0.233], ["C", "8f", 0.1516, 0.4356, 0.1485], ["C", "8f", 0.1559, 0.1464, 0.3333], ["C", "8f", 0.1934, 0.4984, 0.2495], ["C", "8f", 0.1956, 0.3528, 0.3424], ["H", "8f", 0.0523, 0.225, 0.6383], ["H", "8f", 0.0796, 0.1795, 0.0623], ["H", "8f", 0.0869, 0.3211, 0.7787], ["H", "8f", 0.1493, 0.4497, 0.5759], ["H", "8f", 0.2242, 0.3392, 0.7567], ["H", "8f", 0.2278, 0.4, 0.4215], ["Cl", "8f", 0.0349, 0.3565, 0.3977], ["Cl", "8f", 0.1604, 0.0351, 0.9509]], "relaxed_in": "r²SCAN+rVV10", "starting_structure": "a measured one from the Crystallography Open Database"}, "values": {"sites": {"Sn": {"Vzz_1e21_V_per_m2": -38.6, "asymmetry": 0.32}, "C1": {"Vzz_1e21_V_per_m2": 1.75, "asymmetry": 0.59}, "C2": {"Vzz_1e21_V_per_m2": 2.73, "asymmetry": 0.26}, "C3": {"Vzz_1e21_V_per_m2": 2.22, "asymmetry": 0.46}, "C4": {"Vzz_1e21_V_per_m2": 3.01, "asymmetry": 0.03}, "C5": {"Vzz_1e21_V_per_m2": -3.39, "asymmetry": 0.86}, "C6": {"Vzz_1e21_V_per_m2": 2.95, "asymmetry": 0.1}, "C7": {"Vzz_1e21_V_per_m2": 2.6, "asymmetry": 0.28}, "H1": {"Vzz_1e21_V_per_m2": 2.76, "asymmetry": 0.04, "isotope": "2H", "quadrupole_coupling_size_MHz": 0.191, "highest_NQR_line_MHz": 0.145}, "H2": {"Vzz_1e21_V_per_m2": 2.86, "asymmetry": 0.08, "isotope": "2H", "quadrupole_coupling_size_MHz": 0.198, "highest_NQR_line_MHz": 0.152}, "H3": {"Vzz_1e21_V_per_m2": 2.77, "asymmetry": 0.04, "isotope": "2H", "quadrupole_coupling_size_MHz": 0.192, "highest_NQR_line_MHz": 0.146}, "H4": {"Vzz_1e21_V_per_m2": 2.85, "asymmetry": 0.06, "isotope": "2H", "quadrupole_coupling_size_MHz": 0.197, "highest_NQR_line_MHz": 0.15}, "H5": {"Vzz_1e21_V_per_m2": 2.86, "asymmetry": 0.06, "isotope": "2H", "quadrupole_coupling_size_MHz": 0.197, "highest_NQR_line_MHz": 0.151}, "H6": {"Vzz_1e21_V_per_m2": 2.88, "asymmetry": 0.07, "isotope": "2H", "quadrupole_coupling_size_MHz": 0.199, "highest_NQR_line_MHz": 0.153}, "Cl1": {"Vzz_1e21_V_per_m2": 16.4, "asymmetry": 0.22, "Vzz_axis": "towards a neighbouring Sn", "isotope": "35Cl", "quadrupole_coupling_size_MHz": 32.5, "highest_NQR_line_MHz": 16.4}, "Cl2": {"Vzz_1e21_V_per_m2": 34.2, "asymmetry": 0.1, "Vzz_axis": "towards a neighbouring C", "isotope": "35Cl", "quadrupole_coupling_size_MHz": 67.6, "highest_NQR_line_MHz": 33.9}}}, "ground_state": {"method": "r²SCAN+rVV10", "program": "dft", "energy_above_hull_meV_per_atom": 167, "magnetic_order": "none"}, "notes_on_the_results": {"notes": ["By Löwdin's projections, Cl1's p orbital along the axis of Vzz holds 1.63 electrons, and the two across it 1.93 each on average; Cl2's p orbital along the axis of Vzz holds 1.28 electrons, and the two across it 1.93 each on average. These counts move charge from anions to cations, so they compare only between sites with like neighbours, and to about 0.03 electron. In our tests such counts followed large changes of a gradient, but not always those of about 10%.", "Where the asymmetry is near 1, Vzz's sign and axis say little."]}, "run_times": {"this_property": ["r²SCAN+rVV10 single point with electric field gradients (62 atoms, 60 k-points): 41 s on 16 vCPUs (Intel Xeon).", "r²SCAN+rVV10 single point (62 atoms, 60 k-points): 52 s on 16 vCPUs (Intel Xeon).", "Together these used 25 vCPU-minutes."]}}